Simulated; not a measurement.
{"series": "Substitutional Mn at the 90° Shockley partial (double period) in diamond-cubic elements", "what_changes": "the host", "about": "These values are gathered from the members' own records, and the series may have further members that aren't given here. A pair of members is compared in the methods that have both. The methods disagree on it if two put it in opposite orders, each by more than any stated margin, and it's otherwise too close to tell if one is within that margin. Signs are counted likewise. A percentage is null where the mean size is within the margin. Agreement between methods doesn't show that they're right.", "quantities": [{"quantity": "the binding energy at the best place found, with the Fermi level at mid-gap unless a note says otherwise, in eV (positive for attraction)", "methods_and_checks": ["Plane-wave PAW DFT, on periodic arrays of dislocations 1 to 4 nm apart. r²SCAN relaxed the structures, and the other methods are single points. This kind of calculation missed its small check against measurements. In Si, r²SCAN binds neutral O 44% and neutral B 90% more strongly than measured, and neutral Au 53% more weakly, though measurements average over sites. A weaker check of sites, mostly against images of nitride alloys, passed with 9 of 10: in eight cases in GaN, AlN and diamond (four from one experiment) r²SCAN puts the solute on the observed side of the core, as its size alone would, and in GaN it picks the dislocation that gathers more Al, but not the one that gathers more Mg. Binding energies in other hosts, and the charge levels, are unchecked."], "members": [{"member": "Si", "note": "Its charge is −1 at the core and 0 in the perfect crystal.", "r²SCAN": 1.05, "HSE06": 1.21, "dielectric-dependent r²SCAN hybrid": 1.15}, {"member": "Ge", "note": "Its charge is −1 at the core and −2 in the perfect crystal. Its record lists doubts.", "r²SCAN": 1.1, "HSE06": 1.03, "dielectric-dependent r²SCAN hybrid": 1.07}], "agreement": {"margin": 0.03, "all methods": {"on_each_member's_sign": {"agree": 2, "disagree": 0}, "on_each_pair's_order": {"agree": 0, "disagree": 1}}, "HSE06 against r²SCAN": {"on_each_member's_sign": {"agree": 2, "disagree": 0}, "on_each_pair's_order": {"agree": 0, "disagree": 1}, "mean_difference": 0.045, "mean_absolute_difference_as_percent_of_the_mean_size": 10.7, "mean_absolute_difference_in_changes_between_members_as_percent_of_their_mean_size": 460.0}, "dielectric-dependent r²SCAN hybrid against r²SCAN": {"on_each_member's_sign": {"agree": 2, "disagree": 0}, "on_each_pair's_order": {"agree": 0, "disagree": 1}, "mean_difference": 0.035, "mean_absolute_difference_as_percent_of_the_mean_size": 6.0, "mean_absolute_difference_in_changes_between_members_as_percent_of_their_mean_size": 260.0}}}]}